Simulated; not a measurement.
{"formula": "HfFePt2", "space_group": "P4/mmm", "property": "plasma frequency and Fermi velocity", "method": {"name": "r²SCAN", "program": "The DFT code and BoltzTraP2 26.3.1", "known_error": "In our tests on 28 metals, its plasma frequencies missed the measured ones by 13% in the median and were mostly too high, most of all in the magnets Fe and FeSn, at 1.7 and 2.6 times the measured."}, "notes": ["BoltzTraP2 interpolated the bands from 294 irreducible k-points. The sums over the Fermi surface are at 300 K, without spin–orbit coupling. The plasma frequency is Drude's, unscreened. All electrons are taken to have one mean free path λ, which isn't calculated. Correlations that make electrons heavier are left out.", "These are the figures of the magnetic order that is given, and can change much with that order.", "The remaining notes are on the crystal's structure and ground state.", "r²SCAN puts the magnetic metals Cr, Fe and Co too low in energy beside many of their compounds, so one that has been made can seem unstable, most of all where that element is among its competing phases.", "r²SCAN can give a metal moments that are too large, or that the real one lacks, and can choose the wrong order."], "values": {"plasma_frequency_eV": 4.11, "rms_fermi_velocity_1e5_m_per_s": 5.17, "resistivity_times_mean_free_path_1e-16_ohm_m2": 16.7, "lowest_plasma_frequency_eV": 3.79, "highest_plasma_frequency_eV": 4.7, "resistivity_times_mean_free_path_along_best_axis_1e-16_ohm_m2": 14.3, "resistivity_times_mean_free_path_along_worst_axis_1e-16_ohm_m2": 18.3, "spin_polarisation_of_current_percent": -31}, "structure": {"cell": {"a": 3.952, "c": 3.952}, "sites": [["Hf", "1a", 0, 0, 0], ["Fe", "1c", 0.5, 0.5, 0], ["Pt", "2e", 0, 0.5, 0.5]], "relaxed_in": "r²SCAN", "starting_structure": "a calculated one from the Alexandria database"}, "ground_state": {"method": "r²SCAN", "program": "dft", "energy_above_hull_meV_per_atom": 74, "magnetic_order": "ferromagnetic"}, "notes_on_the_results": {"notes": ["The plasma frequency is 3.79 eV in the ab plane and 4.70 along c, with a root mean square of 4.11.", "The resistivity times λ is 18.3 × 10⁻¹⁶ Ω m² in the ab plane and 14.3 along c, with a harmonic mean of 16.7.", "The mean plasma frequency is 2.42 eV for the majority spin and 3.33 eV for the minority spin, which add in squares. In these sums the two spins have 0.10 and 0.28 states per eV and atom, with root-mean-square velocities of 5.99 and 4.86 × 10⁵ m/s. With one relaxation time, the current's spin polarisation is 31%, in favour of the minority spin."]}, "run_times": {"this_property": ["r²SCAN single point with band energies, 3 runs (4 atoms, 3,456 k-points, spin-polarised): from 19 s (bands at 120 k-points) to 20 s (bands at 320 k-points) on 16 vCPUs (AMD EPYC), summing to 58 s.", "BoltzTraP2, band interpolation and Boltzmann transport, 2 runs (4 atoms, 11 bands): 21 s (294 irreducible k-points) and 24 s (120 irreducible k-points) on 4 vCPUs (Intel Xeon).", "Together these used 18 vCPU-minutes."]}}